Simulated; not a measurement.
{"material": "amorphous SiO₂/largely crystalline HfO₂ with an oxide layer of 50% W and 50% Yb, at 10.9×10¹⁴ cations/cm²", "family": "thinner and thicker dipole layers between amorphous silica and largely crystalline hafnia", "design": {"dopant": "Yb", "codopant": "W", "share": 50, "cations": 12}, "added_cations_1e14_per_cm2": {"W": 5.44, "Yb": 5.44}, "method": "Learned potentials made this structure. NEP89 quenched the two films, and PET-MAD relaxed them, and then, with every mass set to 25 u, melted the middle of the stack at 5000 K, held it at 3200 K for 4.5 ps, cooled it to 1400 K in 9 ps and then to 100 K, and relaxed it. r²SCAN in VASP at 420 eV (PAW, Γ point, dipole correction) then relaxed it for up to 12 steps, towards 0.12 eV/Å. Atoms tagged 0 stayed where the potentials put them, and those tagged 2 moved as one body. A threshold shift is the vacuum step of a blank, which is the same stack with a layer of HfO₂, less this stack's. The learned potential is poor for open 4f shells, so it melted Lu in place of Yb, and only the DFT relaxation tells the two apart. There Yb is trivalent, with its 4f electrons held in the core, so their levels are left out of the gap. Our DFT code has no PAW file of Eu, Gd or Yb with 4f in the core, so VASP calculated these cells. The undoped ones are our DFT code's. The blank's layer has as many cations as this one. What HSE06 adds to the blank is taken from a blank with eight. No cell was tested for whether bonds still join the silica to the hafnia.", "check_against_measurements": "At this dose the method failed its check. With La, Al and Y, mean shifts from the blank were 0.37 V off, where predicting no shift gives 0.29, though the three came out in the measured order. From the stack with no layer, which wasn't the check's zero, they were 0.20 V off. The measured values were interpolated or scaled from other doses, and the other elements and quantities are unchecked at this one. No measured shift was compared for W. No measured shift was compared for Yb.", "limits": "There is no silicon channel, gate metal or fixed charge, and the layer was put at the interface by hand. The potentials have no explicit long-range electrostatics. PET-MAD's energies favour large dipoles more than r²SCAN's do, so it probably exaggerates differences between layers. The slab's free faces can set its gap. The melt's height is fixed by an assumed volume for each oxide, which the added thickness mostly repeats.", "note": "This is one small glass. Its step scatters from glass to glass by 0.6 to 1.2 V, depending on the layer, so only the mean of many is a prediction. A state's shares are of its weight inside VASP's PAW spheres, and another division would give other shares.", "zero_of_the_shifts": "The blank only adds HfO₂ to HfO₂, which should shift nothing, yet its vacuum step lies 0.41 ± 0.05 V from that of the stack with no layer, for an unknown cause. So the zero of these shifts is unsure by about that much, and those from the blank were mostly more negative than the measured ones. This layer's mean shift is negative from the blank and positive from the stack with no layer, so the calculation doesn't show which way it moves a threshold.", "threshold_shift_of_all_cells_V": {"mean": -0.281, "standard_error": 0.092, "cells": 128, "mean_from_the_stack_with_no_layer": 0.129}, "r2SCAN": {"vacuum_step_hafnia_less_silica_eV": -0.02, "slab_gap_eV": 2.667, "highest_filled_state_shares": {"Si": 0.0, "O": 0.95, "Hf": 0.05, "W": 0.0, "Yb": 0.0}, "lowest_empty_state_shares": {"Si": 0.01, "O": 0.19, "Hf": 0.01, "W": 0.76, "Yb": 0.04}, "threshold_shift_V": -1.483, "largest_force_left_eV_per_angstrom": 0.309, "dopants": {"W": {"effective_coordination_number": 4.54, "oxygen_bond_angstrom": 1.843, "share_of_its_oxygens_on_Si": 0.11, "share_of_its_oxygens_on_Hf": 0.3}, "Yb": {"effective_coordination_number": 4.98, "oxygen_bond_angstrom": 2.182, "share_of_its_oxygens_on_Si": 0.33, "share_of_its_oxygens_on_Hf": 0.19}}, "Si_O_Si_bridges": 42, "oxygens_on_one_Si": 11, "O_O_bonds": 0}, "structure_from_the_learned_potentials": {"cell_angstrom": [10.5, 10.5, 32.0], "elements": "Si O O Si O O Si O O O O O O O O O O O Si Si O Si O O O O Si Si O O Si O O Si Si O Si O Si Si O O O O Si Si O O O O O O O Si Si O O O Si Si Si O O Si O O O Si O O O Si O O O O Hf O O O O Hf O O O O Hf O O O O O O Hf O Hf O O Hf O O O O Hf Hf Hf Hf Hf O Hf Hf Hf Hf O Hf Hf Hf O Hf O O O O Hf O Hf O O O O O O O O O O Hf O O Hf O Hf O O O O W O O O Yb O O O O W O O W O O W O O O O O O Yb Yb O O W Yb O W O O O Yb O O Yb", "tags": "001001101000110110010000100110111011001001111000011011011100100101110101111211211112112222121222212212221121211121221122111221112212122211222112111111111111111111111111111111111111111", "positions_angstrom": [[9.808, 4.388, 6.256], [6.827, 3.411, 8.05], [5.928, 0.949, 12.537], [0.954, 9.727, 6.703], [6.502, 7.398, 5.707], [4.931, 6.65, 10.076], [3.005, 4.574, 9.525], [2.878, 5.903, 8.612], [8.502, 7.905, 9.972], [0.759, 0.532, 5.718], [5.803, 4.938, 6.259], [9.678, 7.114, 7.711], [1.067, 4.861, 16.248], [3.59, 1.899, 11.79], [9.866, 4.404, 7.871], [3.016, 8.36, 9.405], [9.014, 1.963, 12.568], [4.779, 7.23, 7.544], [6.358, 0.833, 6.691], [6.413, 0.403, 13.967], [8.28, 4.0, 5.862], [10.03, 7.358, 6.148], [0.396, 3.266, 5.763], [7.738, 0.859, 7.59], [6.909, 4.514, 10.2], [0.888, 8.255, 6.022], [6.811, 3.658, 6.453], [9.458, 9.128, 10.505], [0.528, 8.856, 10.233], [4.859, 0.7, 7.407], [10.422, 4.289, 9.34], [2.046, 7.254, 11.636], [7.662, 9.902, 13.812], [3.263, 0.778, 7.842], [5.878, 3.457, 9.329], [3.172, 4.874, 11.14], [3.914, 7.117, 8.888], [10.159, 9.804, 7.725], [5.203, 2.231, 11.867], [6.037, 6.415, 6.902], [4.265, 3.652, 8.869], [2.598, 9.891, 11.491], [5.793, 2.201, 10.319], [1.48, 3.932, 9.445], [2.784, 5.986, 12.325], [0.844, 1.93, 6.568], [7.196, 6.24, 8.061], [6.655, 10.052, 5.71], [10.175, 5.834, 5.581], [0.976, 1.413, 11.164], [9.57, 5.481, 10.107], [2.39, 1.992, 7.131], [9.176, 8.949, 12.081], [2.55, 0.945, 10.983], [7.415, 8.677, 6.104], [6.855, 1.578, 14.988], [8.128, 4.874, 12.353], [3.036, 0.965, 9.433], [9.21, 0.554, 8.237], [8.287, 7.394, 8.479], [10.325, 2.376, 11.797], [6.299, 2.237, 5.847], [8.869, 8.301, 5.46], [2.048, 8.572, 10.695], [10.222, 1.77, 7.768], [6.699, 7.668, 12.734], [5.685, 3.592, 12.591], [8.033, 8.503, 13.136], [7.6, 8.695, 7.747], [9.048, 0.079, 9.813], [2.43, 9.941, 7.371], [8.442, 4.536, 10.851], [6.204, 2.723, 22.509], [8.046, 5.519, 20.934], [6.241, 5.48, 22.819], [6.27, 9.024, 26.529], [6.432, 4.219, 21.125], [6.617, 7.124, 18.686], [2.772, 9.026, 26.53], [8.088, 3.033, 20.847], [9.686, 8.013, 22.596], [9.752, 9.438, 21.12], [6.671, 9.807, 18.975], [4.516, 6.621, 24.526], [2.804, 5.459, 22.882], [7.937, 8.225, 20.704], [4.515, 2.623, 26.102], [9.768, 6.585, 26.487], [1.018, 9.345, 24.717], [2.768, 3.771, 26.54], [8.032, 0.22, 21.028], [6.266, 1.33, 26.473], [9.792, 2.778, 22.658], [2.769, 10.46, 24.997], [1.011, 1.375, 24.517], [6.27, 10.461, 25.0], [4.514, 1.37, 24.517], [0.871, 0.38, 20.675], [9.77, 10.465, 25.003], [9.77, 9.028, 26.535], [9.735, 5.485, 22.882], [4.519, 9.343, 24.711], [8.019, 1.374, 24.521], [4.52, 7.877, 26.107], [0.985, 1.614, 22.346], [8.045, 1.645, 22.4], [1.016, 2.623, 26.107], [2.652, 4.263, 21.202], [6.263, 3.772, 26.53], [1.015, 6.948, 22.445], [7.988, 6.88, 22.401], [9.775, 4.27, 21.198], [8.021, 7.877, 26.108], [4.486, 9.45, 17.17], [6.267, 5.211, 25.006], [2.767, 5.212, 25.013], [4.541, 6.868, 22.405], [9.492, 9.107, 18.989], [1.019, 7.879, 26.112], [9.766, 1.332, 26.478], [2.398, 4.475, 19.002], [2.704, 0.217, 22.765], [6.24, 0.233, 22.878], [9.768, 5.215, 25.014], [8.022, 6.623, 24.525], [2.868, 9.375, 21.112], [9.853, 0.226, 22.829], [4.399, 5.544, 20.834], [8.019, 4.097, 24.72], [8.023, 9.346, 24.715], [1.04, 8.374, 20.975], [2.769, 6.584, 26.483], [4.561, 0.233, 20.925], [2.764, 1.33, 26.468], [1.018, 4.098, 24.725], [6.272, 6.581, 26.478], [6.256, 9.528, 21.193], [2.845, 7.972, 22.648], [4.514, 4.094, 24.715], [8.017, 2.625, 26.107], [9.766, 3.774, 26.539], [4.489, 1.601, 22.373], [2.782, 2.752, 22.569], [1.014, 6.626, 24.529], [9.805, 3.496, 14.777], [6.046, 7.13, 15.763], [0.978, 3.983, 14.413], [4.189, 6.494, 12.968], [5.989, 4.344, 19.177], [1.988, 2.667, 14.76], [7.83, 3.218, 13.882], [0.977, 3.039, 20.796], [2.936, 8.042, 15.532], [1.01, 5.548, 21.047], [0.601, 2.509, 17.759], [2.854, 8.711, 17.26], [4.339, 4.277, 17.368], [6.276, 8.037, 22.637], [7.797, 6.726, 15.703], [8.694, 6.8, 17.214], [4.584, 8.19, 20.747], [0.941, 4.215, 17.972], [1.915, 5.436, 13.572], [1.417, 9.786, 16.996], [5.974, 1.949, 17.876], [0.616, 3.575, 12.529], [8.724, 7.58, 14.346], [2.741, 9.562, 19.101], [6.161, 0.132, 16.835], [4.751, 6.141, 18.786], [4.412, 2.97, 20.546], [2.942, 7.105, 18.082], [7.825, 8.48, 18.514], [1.472, 0.692, 18.62], [7.693, 5.046, 15.215], [4.69, 2.981, 18.529], [10.074, 4.771, 18.913], [3.267, 1.862, 18.388], [5.274, 10.048, 14.732], [5.885, 5.888, 11.791], [7.664, 9.08, 16.778], [9.543, 3.186, 10.382], [4.668, 8.034, 14.439]]}, "structure_after_r2SCAN": {"cell_angstrom": [10.5, 10.5, 32.0], "elements": "Si O O Si O O Si O O O O O O O O O O O Si Si O Si O O O O Si Si O O Si O O Si Si O Si O Si Si O O O O Si Si O O O O O O O Si Si O O O Si Si Si O O Si O O O Si O O O Si O O O O Hf O O O O Hf O O O O Hf O O O O O O Hf O Hf O O Hf O O O O Hf Hf Hf Hf Hf O Hf Hf Hf Hf O Hf Hf Hf O Hf O O O O Hf O Hf O O O O O O O O O O Hf O O Hf O Hf O O O O W O O O Yb O O O O W O O W O O W O O O O O O Yb Yb O O W Yb O W O O O Yb O O Yb", "tags": "001001101000110110010000100110111011001001111000011011011100100101110101111211211112112222121222212212221121211121221122111221112212122211222112111111111111111111111111111111111111111", "positions_angstrom": [[9.808, 4.388, 6.256], [6.827, 3.411, 8.05], [5.867, 0.938, 12.475], [0.954, 9.727, 6.703], [6.502, 7.398, 5.707], [4.926, 6.613, 10.062], [3.004, 4.573, 9.524], [2.878, 5.903, 8.612], [8.553, 7.913, 9.954], [0.759, 0.532, 5.718], [5.803, 4.938, 6.259], [9.678, 7.114, 7.711], [0.919, 4.834, 16.113], [3.549, 1.934, 11.763], [9.866, 4.404, 7.871], [3.049, 8.379, 9.396], [8.97, 1.9, 12.5], [4.779, 7.23, 7.544], [6.358, 0.833, 6.691], [6.366, 0.325, 13.869], [8.28, 4.0, 5.862], [10.03, 7.358, 6.148], [0.396, 3.266, 5.763], [7.738, 0.859, 7.59], [6.913, 4.51, 10.202], [0.888, 8.255, 6.022], [6.811, 3.658, 6.453], [9.511, 9.131, 10.488], [0.573, 8.887, 10.163], [4.859, 0.7, 7.407], [10.416, 4.269, 9.344], [2.035, 7.254, 11.597], [7.593, 9.829, 13.644], [3.263, 0.778, 7.842], [5.876, 3.466, 9.333], [3.16, 4.877, 11.133], [3.914, 7.117, 8.888], [10.159, 9.804, 7.725], [5.169, 2.239, 11.846], [6.037, 6.415, 6.902], [4.265, 3.652, 8.869], [2.62, 9.892, 11.488], [5.779, 2.202, 10.302], [1.478, 3.929, 9.42], [2.765, 5.994, 12.316], [0.844, 1.93, 6.568], [7.196, 6.24, 8.061], [6.655, 10.052, 5.71], [10.175, 5.834, 5.581], [0.952, 1.362, 11.114], [9.571, 5.454, 10.128], [2.39, 1.992, 7.131], [9.309, 8.947, 12.069], [2.539, 0.942, 10.974], [7.415, 8.677, 6.104], [6.82, 1.465, 14.919], [8.14, 4.758, 12.376], [3.036, 0.959, 9.425], [9.21, 0.554, 8.237], [8.287, 7.394, 8.479], [10.289, 2.315, 11.748], [6.299, 2.237, 5.847], [8.869, 8.301, 5.46], [2.07, 8.583, 10.68], [10.222, 1.77, 7.768], [6.892, 7.541, 12.468], [5.64, 3.602, 12.564], [8.096, 8.445, 13.036], [7.6, 8.695, 7.747], [9.051, 0.079, 9.806], [2.43, 9.941, 7.371], [8.442, 4.494, 10.863], [5.969, 2.676, 22.132], [7.827, 5.45, 20.617], [6.021, 5.439, 22.471], [6.051, 8.993, 26.172], [6.224, 4.171, 20.781], [6.366, 6.995, 18.458], [2.553, 8.996, 26.174], [7.877, 2.971, 20.52], [9.472, 7.965, 22.247], [9.566, 9.411, 20.812], [6.424, 9.662, 18.698], [4.297, 6.591, 24.17], [2.599, 5.446, 22.55], [7.787, 8.123, 20.34], [4.296, 2.593, 25.746], [9.549, 6.554, 26.131], [0.799, 9.315, 24.361], [2.549, 3.741, 26.184], [7.806, 0.127, 20.73], [6.047, 1.3, 26.117], [9.563, 2.72, 22.332], [2.55, 10.43, 24.64], [0.792, 1.345, 24.161], [6.051, 10.431, 24.644], [4.295, 1.34, 24.16], [0.691, 0.314, 20.367], [9.551, 10.435, 24.647], [9.551, 8.998, 26.179], [9.51, 5.45, 22.546], [4.3, 9.313, 24.355], [7.8, 1.344, 24.165], [4.301, 7.847, 25.75], [0.774, 1.576, 22.03], [7.811, 1.592, 22.061], [0.797, 2.593, 25.751], [2.442, 4.208, 20.921], [6.044, 3.742, 26.174], [0.807, 6.91, 22.106], [7.782, 6.812, 22.083], [9.555, 4.206, 20.902], [7.802, 7.847, 25.751], [4.278, 8.972, 16.767], [6.048, 5.181, 24.65], [2.548, 5.182, 24.656], [4.326, 6.827, 22.064], [9.286, 9.222, 18.692], [0.8, 7.849, 25.756], [9.547, 1.302, 26.121], [2.265, 4.319, 18.757], [2.488, 0.174, 22.419], [6.006, 0.202, 22.53], [9.549, 5.184, 24.657], [7.803, 6.593, 24.169], [2.642, 9.331, 20.784], [9.649, 0.19, 22.483], [4.184, 5.486, 20.514], [7.8, 4.067, 24.364], [7.804, 9.316, 24.358], [0.829, 8.31, 20.621], [2.55, 6.554, 26.127], [4.341, 0.175, 20.596], [2.545, 1.3, 26.112], [0.799, 4.068, 24.369], [6.053, 6.551, 26.121], [6.007, 9.485, 20.861], [2.624, 7.944, 22.302], [4.295, 4.064, 24.359], [7.798, 2.595, 25.751], [9.547, 3.744, 26.183], [4.258, 1.551, 22.04], [2.557, 2.709, 22.294], [0.795, 6.596, 24.173], [9.833, 3.272, 14.684], [5.963, 6.85, 15.507], [0.971, 3.905, 14.325], [4.172, 6.506, 12.949], [5.686, 4.205, 18.856], [2.075, 2.655, 14.689], [7.834, 3.135, 13.907], [0.761, 2.992, 20.504], [2.564, 7.83, 15.275], [0.802, 5.486, 20.745], [0.334, 2.414, 17.506], [2.501, 8.472, 17.019], [4.069, 4.122, 17.004], [6.087, 7.986, 22.26], [7.768, 6.733, 15.644], [8.642, 6.823, 17.225], [4.346, 8.155, 20.438], [0.727, 4.108, 17.801], [1.866, 5.409, 13.513], [1.052, 9.534, 16.69], [5.589, 1.748, 17.654], [0.6, 3.527, 12.436], [8.738, 7.574, 14.306], [2.537, 9.492, 18.721], [5.88, -0.096, 16.694], [4.506, 5.973, 18.434], [4.09, 2.866, 20.24], [2.534, 6.895, 17.886], [7.664, 8.305, 18.339], [1.066, 0.491, 18.254], [7.871, 5.028, 15.181], [4.305, 2.838, 18.235], [9.834, 4.679, 18.705], [2.883, 1.717, 18.045], [5.192, 9.973, 14.579], [5.86, 5.848, 11.81], [7.371, 8.834, 16.515], [9.526, 3.146, 10.335], [4.468, 7.986, 14.558]]}, "run_times": ["melt and quench of 2 cells with the learned potential PET-MAD, 64 runs (183 atoms): 2,363 to 5,221 s each on 4 vCPUs (AMD EPYC, Intel Xeon).", "r²SCAN relaxation in VASP, 128 runs (183 atoms): 1,918 to 6,652 s each on 16 vCPUs (AMD EPYC, Intel Xeon).", "HSE06 single point in VASP, 4 runs (183 atoms): 1,917 to 3,871 s each on 16 vCPUs (AMD EPYC)."]}